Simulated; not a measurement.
{"formula": "Rb4H3Cl", "space_group": "Cmmm", "property": "band gap", "method": {"name": "HSE06, without phonons or spin–orbit coupling, but for the values that name the coupling", "program": "dft"}, "notes": ["Coordinates of k are in the reciprocal axes of the conventional cell."], "values": {"band_gap_eV": 4.24, "gap_type": "direct", "valence_top_at": "Γ", "conduction_bottom_at": "Γ", "least_direct_gap_eV": 4.24, "band_gap_with_spin_orbit_eV": 4.24}, "structure": {"cell": {"a": 8.709, "b": 12.31, "c": 4.34}, "sites": [["Rb", "4g", 0.2683, 0, 0], ["Rb", "4j", 0, 0.2586, 0.5], ["H", "2c", 0.5, 0, 0.5], ["H", "4e", 0.25, 0.25, 0], ["Cl", "2d", 0, 0, 0.5]], "relaxed_in": "r²SCAN+rVV10", "starting_structure": "a calculated one from the Alexandria database"}, "ground_state": {"method": "r²SCAN+rVV10", "program": "dft", "energy_above_hull_meV_per_atom": 15, "band_gap_eV": 3.59, "magnetic_order": "none"}, "notes_on_the_results": {"notes": ["The valence bands are as high at the zone-boundary point k = (0, 1, 0.5), to within 0.01 eV.", "Spin–orbit coupling doesn't change the gap in r²SCAN on this structure, and so is taken not to change HSE06's."], "on_the_method": {"known_error": "In our tests on ten ionic halides to which it gave 4 to 6 eV, HSE06 was 1.1 to 2.6 eV narrower than the measured band gap."}}, "run_times": {"this_property": ["HSE06 single point with band energies (8 atoms, 45 k-points, bands at 5 k-points): 11 s on 16 vCPUs (Intel Xeon).", "r²SCAN single point, 2 runs (8 atoms): 6 s (54 k-points) and 10 s (180 k-points) on 4 vCPUs (Intel Xeon).", "r²SCAN single point with band energies, 2 runs (8 atoms, 54 k-points): 7 s (bands at 21 k-points) and 11 s (bands at 72 k-points) on 4 vCPUs (Intel Xeon).", "r²SCAN+SOC single point with band energies (8 atoms, 54 k-points, with a search for the band edges over many further k-points): 7 s on 16 vCPUs (Intel Xeon).", "Together these used 7.1 vCPU-minutes.", "Of these, the runs added for a study of the band edges with spin–orbit coupling (methods run: r²SCAN, r²SCAN+SOC) used 4.1 vCPU-minutes.", "A calculation may also rest on runs that weren't added for it."]}}